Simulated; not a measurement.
{"material": "amorphous Co₃₆Fe₃₆B₁₉.₂Si₄.₈Nb₄", "nominal_atomic_percent": {"B": 19.2, "Co": 36.0, "Fe": 36.0, "Nb": 4.0, "Si": 4.8}, "how_its_cells_were_made": "The learned potential PET-OMat-S 1.0 cooled 4 melts of about 99 atoms (starting temperature 2600 to 2800 K) at 72 to 78 K/ps, with its pressure corrected to DFT's, to 45% of their starting temperature, and then to 300 K in a few ps. VASP, in r²SCAN at one k-point, with collinear spin from a ferromagnetic start, then relaxed each glass's atoms and volume at 0 K. So fast a quench leaves more disorder than a real glass has, and the composition may really crystallise or unmix.", "cell": "Number 2 of 3. One cell's values scatter about the glass's.", "atoms_in_the_cell": {"B": 19, "Co": 37, "Fe": 37, "Nb": 4, "Si": 5}, "structure": {"method": "A learned potential's quench, relaxed in r²SCAN by VASP.", "cubic_cell_side_angstrom": 10.22, "positions_angstrom": {"B": [[4.84, 8.7, 6.16], [0.19, 8.59, 8.47], [1.0, 0.64, 1.51], [4.59, 1.96, 8.2], [8.06, 7.34, 4.8], [3.43, 4.96, 3.53], [7.41, 8.96, 5.31], [1.92, 1.78, 2.87], [8.31, 8.01, 1.07], [6.04, 1.76, 4.08], [1.65, 3.75, 6.27], [5.13, 7.31, 2.71], [0.36, 4.9, 5.69], [1.82, 6.43, 0.9], [2.49, 8.03, 3.87], [0.68, 3.17, 3.08], [7.46, 0.41, 9.46], [5.82, 5.94, 7.4], [0.87, 7.75, 7.05]], "Co": [[10.05, 2.99, 5.08], [10.09, 1.25, 3.13], [8.97, 3.04, 2.22], [3.2, 6.73, 2.46], [6.3, 4.47, 6.04], [3.85, 1.4, 3.87], [2.97, 7.69, 6.58], [3.23, 4.82, 0.42], [10.03, 6.84, 5.37], [2.75, 1.28, 8.98], [1.56, 5.79, 7.08], [0.95, 1.97, 7.1], [5.63, 10.09, 4.85], [0.99, 9.93, 9.85], [10.13, 4.14, 7.58], [7.68, 4.89, 2.04], [1.66, 1.22, 4.92], [3.67, 5.9, 8.31], [1.24, 2.66, 1.06], [7.22, 9.72, 1.07], [1.64, 4.84, 2.29], [7.12, 1.91, 0.61], [8.65, 7.03, 2.8], [7.54, 3.28, 4.36], [6.3, 7.29, 5.88], [3.26, 9.75, 5.27], [6.56, 4.16, 0.12], [2.25, 3.48, 4.31], [4.88, 3.59, 4.2], [0.87, 5.11, 9.75], [3.83, 7.09, 0.15], [8.91, 3.7, 9.98], [0.04, 7.48, 0.32], [7.59, 4.75, 8.25], [6.63, 2.17, 8.61], [5.27, 0.37, 9.65], [7.4, 7.2, 7.97]], "Fe": [[5.37, 0.81, 2.14], [6.78, 8.59, 3.29], [6.21, 3.09, 2.36], [1.96, 6.08, 4.55], [8.68, 8.88, 9.41], [2.14, 8.59, 1.25], [9.28, 1.12, 0.52], [4.63, 2.68, 0.12], [3.1, 0.74, 1.2], [3.5, 3.13, 2.19], [5.23, 3.99, 8.16], [0.73, 7.31, 2.89], [9.74, 9.32, 1.8], [8.26, 6.21, 10.08], [4.11, 0.04, 7.35], [4.9, 8.83, 1.1], [3.31, 2.19, 6.37], [5.71, 2.09, 6.16], [5.73, 6.05, 9.51], [8.34, 5.45, 6.04], [9.6, 4.95, 3.8], [4.31, 7.27, 4.61], [9.07, 8.66, 6.71], [7.75, 1.0, 2.79], [1.89, 7.4, 8.97], [1.11, 8.74, 5.23], [1.68, 9.86, 3.21], [9.21, 9.08, 4.13], [9.33, 0.47, 8.19], [4.05, 9.17, 3.12], [4.98, 5.18, 1.94], [6.54, 6.94, 1.38], [6.59, 5.76, 3.92], [1.6, 9.87, 7.37], [7.8, 0.81, 5.07], [9.68, 6.49, 8.14], [4.81, 7.96, 8.09]], "Nb": [[8.29, 2.63, 6.92], [3.85, 5.03, 5.98], [6.76, 9.89, 7.35], [2.6, 3.66, 8.47]], "Si": [[3.29, 9.31, 9.46], [9.96, 0.56, 5.79], [6.47, 8.38, 9.63], [9.87, 5.37, 1.44], [0.38, 2.33, 9.17]]}}, "density": {"method": "The volume that VASP's r²SCAN gave after the learned potential's quench.", "known_error": "Against 31 measured amorphous metals it was 3% high on average, and its root-mean-square error in a change was 9%.", "g_per_cm3": 7.72}}